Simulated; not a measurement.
{"series": "Metals at charge +3 in amorphous HfSiO₄", "what_changes": "the metal", "about": "These values are gathered from the members' own records, and the series may have further members that aren't given here. A pair of members is compared in the methods that have both. The methods disagree on it if two put it in opposite orders, each by more than any stated margin, and it's otherwise too close to tell if one is within that margin. Signs are counted likewise. A percentage is null where the mean size is within the margin. Agreement between methods doesn't show that they're right.", "quantities": [{"quantity": "the barrier to moving 10 Å from the lowest site, in eV", "methods_and_checks": ["Plane-wave PAW DFT, at Γ, as means over one to four periodic amorphous cells. The cells were quenched by a learned potential, or built by bond switching with an assumed chemistry and annealed by one, and then relaxed by DFT. r²SCAN found the structures. The other methods are single points at its lowest sites and its one or two highest tops, and may themselves prefer others. DD-PBE0 is PBE0 with 1/ε∞ of exact exchange. The guest is one added atom, and a charge is the whole cell's. The barriers missed their check, as singly charged ions' barriers in SiO₂ and As₂Se₃ were about a quarter too low, and most other films and charges are unchecked. Cells scatter by about 20%, and barriers over 2.8 eV are usually too high, as lower chains are missed."], "members": [{"member": "Al", "note": "r²SCAN's cells give 3.22, 3.22 and 2.27. Some have doubts on their state or path.", "r²SCAN": 2.9, "r²SCAN+rVV10": 2.91, "PBEsol": 2.8, "HSE06": 2.96, "DD-PBE0": 3.02}, {"member": "Sc", "note": "r²SCAN's cells give 2.57, 2.79 and 2.85.", "r²SCAN": 2.74, "r²SCAN+rVV10": 2.74, "PBEsol": 2.62, "HSE06": 2.82, "DD-PBE0": 2.93}, {"member": "Ti", "note": "r²SCAN's cells give 2.65, 1.93 and 2.51.", "r²SCAN": 2.36, "r²SCAN+rVV10": 2.38, "PBEsol": 2.35, "HSE06": 2.44, "DD-PBE0": 2.54}, {"member": "Y", "note": "r²SCAN's cells give 3.09, 2.90 and 2.90.", "r²SCAN": 2.96, "r²SCAN+rVV10": 2.95, "PBEsol": 2.73, "HSE06": 2.99, "DD-PBE0": 3.03}, {"member": "Nb", "note": "r²SCAN's cells give 3.16, 2.80 and 3.09. Some have doubts on their state or path.", "r²SCAN": 3.02, "r²SCAN+rVV10": 3.01, "PBEsol": 3.01, "HSE06": 3.06, "DD-PBE0": 3.11}, {"member": "Sb", "note": "r²SCAN's cells give 3.05, 3.96 and 3.10.", "r²SCAN": 3.37, "r²SCAN+rVV10": 3.36, "PBEsol": 3.12, "HSE06": 3.48, "DD-PBE0": 3.6}, {"member": "La", "note": "r²SCAN's cells give 3.92, 3.57 and 2.71. Some have doubts on their state or path.", "r²SCAN": 3.4, "r²SCAN+rVV10": 3.39, "PBEsol": 3.09, "HSE06": 3.42, "DD-PBE0": 3.48}, {"member": "Ta", "note": "r²SCAN's cells give 3.91, 3.01 and 3.02. Some have doubts on their state or path.", "r²SCAN": 3.31, "r²SCAN+rVV10": 3.33, "PBEsol": 3.23, "HSE06": 3.29, "DD-PBE0": 3.3}, {"member": "Bi", "note": "r²SCAN's cells give 3.16, 3.26 and 2.84. Some have doubts on their state or path.", "r²SCAN": 3.09, "r²SCAN+rVV10": 3.07, "PBEsol": 2.88, "HSE06": 3.16, "DD-PBE0": 3.22}], "agreement": {"margin": 0.15, "all methods": {"on_each_member's_sign": {"agree": 9, "disagree": 0}, "on_each_pair's_order": {"agree": 22, "disagree": 0, "too_close_to_tell": 14}}, "r²SCAN+rVV10 against r²SCAN": {"on_each_member's_sign": {"agree": 9, "disagree": 0}, "on_each_pair's_order": {"agree": 28, "disagree": 0, "too_close_to_tell": 8}, "mean_difference": -0.00111, "mean_absolute_difference_as_percent_of_the_mean_size": 0.4, "mean_absolute_difference_in_changes_between_members_as_percent_of_their_mean_size": 4.3}, "PBEsol against r²SCAN": {"on_each_member's_sign": {"agree": 9, "disagree": 0}, "on_each_pair's_order": {"agree": 24, "disagree": 0, "too_close_to_tell": 12}, "mean_difference": -0.147, "mean_absolute_difference_as_percent_of_the_mean_size": 4.9, "mean_absolute_difference_in_changes_between_members_as_percent_of_their_mean_size": 33.3}, "HSE06 against r²SCAN": {"on_each_member's_sign": {"agree": 9, "disagree": 0}, "on_each_pair's_order": {"agree": 26, "disagree": 0, "too_close_to_tell": 10}, "mean_difference": 0.0522, "mean_absolute_difference_as_percent_of_the_mean_size": 1.9, "mean_absolute_difference_in_changes_between_members_as_percent_of_their_mean_size": 11.9}, "DD-PBE0 against r²SCAN": {"on_each_member's_sign": {"agree": 9, "disagree": 0}, "on_each_pair's_order": {"agree": 25, "disagree": 0, "too_close_to_tell": 11}, "mean_difference": 0.12, "mean_absolute_difference_as_percent_of_the_mean_size": 4.1, "mean_absolute_difference_in_changes_between_members_as_percent_of_their_mean_size": 22.3}}}]}